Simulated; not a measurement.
{"formula": "Au2AlBi", "space_group": "R-3m", "property": "relaxed structure and formation energy", "method": {"name": "r²SCAN", "program": "dft", "known_error": "On compounds other than oxides and halides in our tests, it missed measured formation enthalpies by 0.06 eV per atom and volumes by 1.6% on average. Its competing phases and elements may have used any of our builds. Put on one zero, their energies agreed within 0.13 meV per atom in nine of ten, but about one magnetic run in fifty ended in another state."}, "notes": ["A learned potential took the relaxation's first steps, and DFT finished it. No distortion of lower symmetry was looked for, except any that an order of spins or orbitals brings, so the crystal may be unstable against one.", "The values with spin–orbit coupling rest on a further run, with no atom moved. All the others leave it out.", "The hull is built from a list of measured and predicted phases of these elements, in the same method. Most of those were relaxed by a learned potential and then loosely by DFT, which in a few left the potential's cell as it was.", "In our tests the cohesive energies of 22 transition metals missed by 0.4 eV per atom on average, and a compound carries its elements' errors in proportion.", "Without spin–orbit coupling, which lowers free atoms of Tl, Pb, Bi and Po, the cohesive energy is too high.", "The states at the Fermi level are averaged over about 0.1 eV.", "The formation energy is relative to fcc Au, fcc Al and rhombohedral Bi.", "Our list of phases has no other structure of this formula, so none was compared."], "structure": {"cell": {"a": 4.247, "c": 16.448}, "sites": [["Au", "6c", 0, 0, 0.2798], ["Al", "3a", 0, 0, 0], ["Bi", "3b", 0, 0, 0.5]], "relaxed_in": "r²SCAN", "before_relaxation": {"source": "a calculated one from the Alexandria database", "space_group": "R-3m", "cell": {"a": 4.307, "c": 16.371}, "sites": [["Au", "6c", 0, 0, 0.2798], ["Al", "3a", 0, 0, 0], ["Bi", "3b", 0, 0, 0.5]]}}, "values": {"formation_energy_eV_per_atom": -0.136, "energy_above_hull_meV_per_atom": 107, "cohesive_energy_eV_per_atom": 3.32, "band_gap_eV": 0.0, "states_at_fermi_level_per_eV_per_atom": 0.36, "unenhanced_sommerfeld_coefficient_mJ_per_K2_per_mol_of_atoms": 0.84, "density_g_per_cm3": 12.21, "volume_Å3_per_atom": 21.41, "magnetic_order": "none", "formation_energy_with_spin_orbit_eV_per_atom": -0.131, "band_gap_with_spin_orbit_eV": 0.0, "states_at_fermi_level_with_spin_orbit_per_eV_per_atom": 0.36, "dimensions_of_bonding": 3, "is_polar": false, "nearest_neighbours_Å": {"Au–Al": 2.61, "Au–Bi": 3.08}, "neighbours": {"Au": "3 Al at 2.61 Å, 3 Au at 3.02 Å and 3 Bi at 3.08 Å", "Al": "6 Au at 2.61 Å", "Bi": "6 Au at 3.08 Å [octahedron]"}, "shortest_distances_of_other_pairs_Å": {"Al–Bi": 3.68}, "lowest_mixture_of_other_formulas": [{"formula": "Au7Al4", "space_group": "P2_1/m", "share_of_atoms": 0.5, "formation_energy_eV_per_atom": -0.349, "structure_is_from": "our own calculations"}, {"formula": "Au8Al3", "space_group": "R-3c", "share_of_atoms": 0.25, "formation_energy_eV_per_atom": -0.274, "structure_is_from": "the Materials Project"}, {"formula": "Bi", "share_of_atoms": 0.25}], "energy_above_that_mixture_meV_per_atom": 107}, "notes_on_the_results": {"notes": ["No lower state came from starting with parallel or opposed spins."]}, "run_times": {"relaxation_and_ground_state": ["The learned potential PET-MAD, first guess at the structure, which DFT may not use (4 atoms): 10 s on 4 vCPUs (Intel Xeon).", "r²SCAN single point, 7 runs: from 5 s (4 atoms, 108 k-points, spin-polarised) to 16 s (8 atoms, 256 k-points, spin-polarised, light settings) on 4 vCPUs (AMD EPYC), summing to 57 s.", "r²SCAN single point, 2 runs (8 atoms, spin-polarised, light settings): 9 s (256 k-points) and 10 s (224 k-points) on 16 vCPUs (AMD EPYC).", "r²SCAN relaxation (4 atoms, 500 k-points, 7 steps): 15 s on 4 vCPUs (AMD EPYC).", "r²SCAN relaxation (4 atoms, 2,560 k-points, 6 steps): 12 s on 16 vCPUs (AMD EPYC).", "r²SCAN single point with band energies (4 atoms, 675 k-points, bands at 264 k-points): 10 s on 4 vCPUs (AMD EPYC).", "r²SCAN single point with density of states (4 atoms, 2,000 k-points): 20 s on 4 vCPUs (AMD EPYC).", "r²SCAN+SOC single point with density of states (4 atoms, 2,000 k-points): 16 s on 16 vCPUs (AMD EPYC).", "Together these used 20 vCPU-minutes."]}}